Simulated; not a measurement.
{"step": "H in the O vacancy + H on a nearby anion → the vacancy + H₂, in a cell of charge +2", "site": "a vacancy of O", "place": "0.1 Å into the amorphous HfO₂ from interface 2, amorphous InGa₃Zn₂O₈ over amorphous HfO₂", "stack": "amorphous HfO₂ on amorphous InGa₃Zn₂O₈", "series": ["the reactions of one O vacancy (at O125, a vacancy of O) in a stack of amorphous HfO₂ on amorphous InGa₃Zn₂O₈, by the reagent", "the step H in the O vacancy + H on a nearby anion → the vacancy + H₂, in a cell of charge +2, at the O vacancy of amorphous HfO₂ in a stack of amorphous HfO₂ on amorphous InGa₃Zn₂O₈, by its depth at interface 2, amorphous InGa₃Zn₂O₈ over amorphous HfO₂", "H in the O vacancy + H on a nearby anion → the vacancy + H₂, in a cell of charge +2, at the vacancy that O125 leaves in a stack of amorphous HfO₂ on amorphous InGa₃Zn₂O₈, and in stacks made from the same glass, by the channel's share of In among In and Ga"], "model": "The clean cell has 260 atoms and is 11.0 × 11.0 Å in the plane. It repeats 14 Å of amorphous InGa₃Zn₂O₈ and 12 Å of amorphous HfO₂, with no vacuum. The periodic stack has 14 Å of amorphous InGa₃Zn₂O₈ and 12 Å of amorphous HfO₂, with two abrupt interfaces and no hydrogen. Both glasses were melted and quenched together, with walls to keep their cations from mixing, on the learned potential NEP89, and then annealed on the learned potential PET-MAD, while a restraint kept the layers from polarising along the normal. This one was chosen from 8 that r²SCAN relaxed, by their energies, gaps, built-in fields and odd coordinations. It was quenched as InGaZnO₄, and Ga then replaced half of the In, evenly in depth and on the sites with fewer neighbours. r²SCAN aged it by keeping whichever of 601 local disturbances lowered it, and relaxed its atoms and its period at a fixed area. The glass rearranged on that replacement, with atoms moving by up to 2.3 Å, so a site may have other neighbours than in the InGaZnO₄ stack. It is one model of many possible local structures.", "method": "Plane-wave PAW DFT in our DFT code, with waves that fade out about a cutoff of 510 eV and end at 561, the one k-point (¼, ¼, ¼) and 0.01 eV of Gaussian smearing. A model of springs sketched routes for this step, with its possible partners and the sides from which they meet. A learned potential followed those, and proposed 4 routes. The meta-GGA r²SCAN took a single point at each one's top, and relaxed the ends of the lowest 3, with all atoms free in a fixed lattice. It ran a climbing-image nudged elastic band of five inner images on 3 of them, and the one with about the lowest top is given, with a preference for the named bonds and for low ends. The screened hybrid HSE06 then relaxed that route's ends and band again. The values in the double range-separated hybrid HISS are single points on HSE06's structures. A charge's periodic images are removed by this study's own solution of Komsa and Pasquarello's model for layered dielectrics. A band edge is the bulk's in the same functional, lined up by the potential in its layer. Every functional's start, top and end were solved with a search for lower electronic states. This is one step at one site of one model, and another mechanism can be lower. The energies have no vibrations, tunnelling or temperature.", "known_errors": "Against 10 measured activation energies of H₂'s reaction with dangling bonds and of the H's loss, with zero-point terms, HSE06 was 0.35 eV off on average (16% of their size). That missed our marks, but beat predicting no change between like cases. The others' mean misses were: HISS 0.36 eV (17%), r²SCAN 0.39 eV (18%). At the Si and Ge of a channel, its barriers counted from H₂ in the gas were on average 0.33 eV too low (21%), and its energies to free an H atom 0.48 eV too high (18%). Some of the measured barriers count from H₂ dissolved in the oxide, which could move that first error by 0.1 eV (6%) either way. Those are all in Si, SiGe, SiC or SiO₂, and no other material's, passivant's or step's energy was checked. In 162 cases drawn at random, a wider search from another seed found a top over 0.1 eV lower in r²SCAN for 11, by up to 1.05 eV (65% of its barrier). In 124 cases, VASP's r²SCAN barrier on the same structures differed by 0.01 eV on average (0.9%).", "notes": ["In HSE06 the program warned that an end may lie above its minimum, which would make the barrier from it too low.", "In HSE06 the end lies under 0.03 eV below the top, and so is hardly a minimum.", "In r²SCAN another route's start, with the reactants placed otherwise, lies 0.42 eV under this one's, so the barrier from there is that much higher.", "An H lies between its bonds at only one of HSE06's and r²SCAN's tops. So r²SCAN's zero-point terms may not suit the hybrids' barriers, and neither the hybrids' rates nor an isotope ratio is given."], "conventions": "The reaction energy is the end's less the start's. Each is this route's own local minimum, with the reactants or the products side by side, and their lowest form can lie well under it. Atoms keep their numbers in the clean stack, but for added ones and the site's own H, which follow those, and z runs across the layers. Each near atom is given in one periodic image, so a bond may cross the cell's edge. An IAO charge is an atom's charge in our DFT code's intrinsic atomic orbitals. This thin cell's gap is wider than the bulk's, so it can hold a carrier on atoms that it would leave in a thick layer.", "bonds_in_HSE06": {"broken": ["In39–H261", "O67–Hf155", "Hf152–O184", "Hf162–H261", "Hf175–O189", "Hf178–O242", "O230–H262"], "formed": ["Ga7–O107", "O67–Hf145", "Hf153–O184", "H261–H262"]}, "barrier_eV": {"HSE06": 0.5, "HISS": 0.47, "r²SCAN": 0.67}, "reverse_barrier_eV": {"HSE06": 0.01, "HISS": 0.01, "r²SCAN": 0.22}, "reaction_energy_eV": {"HSE06": 0.49, "HISS": 0.47, "r²SCAN": 0.45}, "agreement_of_the_functionals": {"spread_of_the_barrier": "0.20 eV, or 40% of HSE06's barrier", "all_give_the_reaction_energy_one_sign": true}, "paths": {"HSE06": {"distance_along_it_angstrom": [0.0, 1.64, 3.41, 5.0, 6.63, 8.21, 8.74], "uncorrected_energy_eV": [0.0, 0.13, 0.22, 0.25, 0.18, 0.41, 0.4], "lengths_angstrom": {"Ga7–O107": [2.76, 2.77, 2.74, 2.53, 2.69, 2.33, 2.17], "In39–H261": [2.01, 2.03, 1.95, 2.21, 2.54, 2.63, 2.6], "Zn50–H261": [2.86, 2.77, 2.75, 2.97, 3.43, 3.41, 3.4], "O67–Hf145": [3.93, 3.69, 2.67, 2.4, 2.42, 2.42, 2.41], "O67–Hf155": [2.13, 2.31, 3.45, 3.76, 3.76, 3.66, 3.67], "Hf152–O184": [2.31, 2.91, 3.46, 3.43, 3.45, 3.5, 3.51], "Hf153–O184": [3.38, 2.81, 2.21, 2.18, 2.19, 2.21, 2.21], "Hf155–H261": [3.41, 3.49, 3.44, 3.3, 3.46, 3.29, 3.22], "Hf162–H261": [2.27, 2.23, 2.38, 2.48, 2.64, 2.62, 2.66], "Hf175–O189": [2.59, 2.65, 3.05, 3.15, 3.18, 3.2, 3.24], "Hf178–O242": [2.77, 2.91, 3.03, 2.98, 3.07, 3.15, 3.15], "O230–H262": [0.99, 0.99, 1.0, 1.45, 1.98, 2.08, 2.13], "H261–H262": [1.4, 1.44, 1.37, 0.85, 0.76, 0.76, 0.76]}}, "r²SCAN": {"distance_along_it_angstrom": [0.0, 1.05, 2.27, 3.2, 4.28, 4.99, 5.71], "uncorrected_energy_eV": [0.0, 0.18, 0.26, 0.58, 0.35, 0.41, 0.35], "lengths_angstrom": {"Ga7–O107": [2.75, 2.59, 2.33, 2.29, 2.17, 2.14, 2.17], "In39–H261": [2.02, 2.01, 2.0, 2.25, 2.58, 2.43, 2.58], "Zn50–H261": [2.86, 2.78, 2.77, 2.86, 3.39, 3.2, 3.4], "O67–Hf145": [3.93, 3.71, 3.06, 2.56, 2.41, 2.42, 2.41], "O67–Hf155": [2.14, 2.29, 3.04, 3.51, 3.67, 3.65, 3.67], "Hf152–O184": [2.3, 2.91, 3.41, 3.5, 3.51, 3.51, 3.51], "Hf153–O184": [3.37, 2.79, 2.29, 2.22, 2.21, 2.21, 2.21], "Hf155–H261": [3.38, 3.45, 3.36, 3.18, 3.22, 3.36, 3.23], "Hf162–H261": [2.25, 2.23, 2.27, 2.38, 2.62, 2.43, 2.62], "Hf175–O189": [2.59, 2.65, 2.94, 3.16, 3.26, 3.26, 3.26], "Hf178–O242": [2.72, 2.84, 3.02, 3.09, 3.15, 3.14, 3.15], "O230–H262": [1.0, 1.0, 1.0, 1.34, 2.15, 2.64, 2.15], "H261–H262": [1.38, 1.42, 1.42, 0.92, 0.76, 0.75, 0.76]}}}, "hydrogen's_vibrations_in_r²SCAN": {"moving_atoms_with_all_others_held": ["H261", "H262"], "harmonic_modes_per_cm": {"start": [639, 846, 1059, 1149, 1229, 2873], "top": ["491i", 520, 598, 1263, 1373, 2095], "end": [326, 386, 458, 656, 752, 4146]}, "zero_point_energy_to_add_eV": {"barrier": {"H": -0.121, "D": -0.085}, "reverse_barrier": {"H": -0.054, "D": -0.038}, "reaction_energy": {"H": -0.066, "D": -0.047}}}, "rates": {"about": "Estimates as (kT/h) exp(−barrier/kT), with any zero-point term above, and with no entropy or tunnelling. They are for atoms that already lie as at that end, so the supply of a reactant isn't in them. A barrier under 0.15 eV has none, nor has a path with no top between its ends, or an end that is held or that lies over a dip. The isotope ratio is from the harmonic partition functions of the modes above. An error of 0.1 eV is a factor of 18 at 125 °C, and of 6 at 400 °C.", "forward at 125 °C": {"log10_per_second": {"r²SCAN": 6.0}}, "forward at 400 °C": {"log10_per_second": {"r²SCAN": 9.0}}, "reverse at 125 °C": {"log10_per_second": {"r²SCAN": 10.8}}, "reverse at 400 °C": {"log10_per_second": {"r²SCAN": 11.9}}}, "electrons_in_HSE06": {"gap of amorphous InGa₃Zn₂O₈, eV": 2.86, "start": {"iao_charges": {"H261": -0.31, "H262": 0.33, "Zn50": 1.48, "Hf162": 1.56, "In39": 1.11, "Hf155": 1.56, "O230": -0.84}, "localised orbitals over the valence edge of amorphous InGa₃Zn₂O₈": [{"eV": 5.11, "spin": "both", "filling": 0.0, "largest_shares": {"Hf162": 0.07, "H261": 0.05, "In39": 0.04, "Zn50": 0.03}}]}, "top": {"iao_charges": {"H261": 0.01, "H262": 0.04, "Zn50": 1.47, "Hf162": 1.57, "In39": 1.2, "Hf155": 1.53, "O230": -0.97}}, "end": {"iao_charges": {"H261": 0.02, "H262": 0.03, "Zn50": 1.47, "Hf162": 1.57, "In39": 1.2, "Hf155": 1.53, "O230": -0.97}}}, "ends_in_HSE06": {"start": [{"atom": "H261", "bonds_angstrom": {"In39": 2.006, "Hf162": 2.272}, "bond_angles_degrees": [139.2]}, {"atom": "H262", "bonds_angstrom": {"O230": 0.992}}, {"atom": "Zn50", "bonds_angstrom": {"O230": 1.915, "O96": 1.934, "O103": 1.968, "O70": 2.194}, "bond_angles_degrees": [75.1, 94.0, 103.7, 120.4, 122.4, 144.5]}, {"atom": "Hf162", "bonds_angstrom": {"O247": 1.985, "O256": 2.053, "O99": 2.075, "O204": 2.132, "O219": 2.249, "H261": 2.272}}, {"atom": "In39", "bonds_angstrom": {"H261": 2.006, "O102": 2.083, "O225": 2.091, "O70": 2.166, "O181": 2.197, "O61": 2.27}}, {"atom": "Hf155", "bonds_angstrom": {"O189": 2.058, "O67": 2.134, "O256": 2.141, "O230": 2.143, "O106": 2.162, "O192": 2.211, "O186": 2.211}}, {"atom": "O230", "bonds_angstrom": {"H262": 0.992, "Zn50": 1.915, "Hf155": 2.143, "In32": 2.31}, "bond_angles_degrees": [91.5, 93.3, 94.7, 105.7, 110.0, 143.3]}], "end": [{"atom": "H261", "bonds_angstrom": {"H262": 0.755}}, {"atom": "H262", "bonds_angstrom": {"H261": 0.755}}, {"atom": "Zn50", "bonds_angstrom": {"O230": 1.855, "O96": 1.938, "O103": 2.032, "O70": 2.219}, "bond_angles_degrees": [77.9, 89.5, 102.5, 114.5, 121.4, 155.1]}, {"atom": "Hf162", "bonds_angstrom": {"O247": 1.951, "O256": 2.006, "O204": 2.07, "O99": 2.096, "O219": 2.187}}, {"atom": "In39", "bonds_angstrom": {"O102": 2.044, "O225": 2.052, "O70": 2.096, "O181": 2.124, "O61": 2.261}}, {"atom": "Hf155", "bonds_angstrom": {"O256": 2.02, "O189": 2.038, "O230": 2.052, "O186": 2.103, "O192": 2.124, "O106": 2.168}}, {"atom": "O230", "bonds_angstrom": {"Zn50": 1.855, "Hf155": 2.052, "In32": 2.13}, "bond_angles_degrees": [109.2, 120.8, 129.5]}]}, "near_atoms_in_HSE06_angstrom": {"start": {"H262": [-0.6, -0.61, 0.65], "H261": [-0.23, 0.62, 0.1], "O230": [-1.1, -1.33, 1.11], "In39": [0.89, 1.47, 1.53], "O106": [-0.34, -1.46, -2.2], "Hf155": [-1.52, -2.44, -0.67], "Hf162": [-1.92, 1.17, -1.32], "Zn50": [-1.84, -0.08, 2.35], "O204": [-0.9, 2.86, -0.5], "O192": [0.62, -2.6, -0.17], "O70": [0.3, -0.15, 2.84], "O61": [2.69, 0.31, 0.78], "O256": [-2.72, -0.68, -0.93], "O225": [1.84, 2.51, -0.02], "In32": [0.79, -2.18, 2.13], "O100": [2.43, -0.11, -2.39], "O219": [-0.28, 1.81, -2.72], "Hf150": [3.37, 1.02, -0.94], "Hf145": [0.78, 3.17, -1.66], "O96": [-2.83, 1.58, 2.52], "O102": [-0.14, 2.65, 2.91], "O99": [-3.52, 1.96, -0.26], "Ga27": [3.43, 0.19, 2.52], "Zn46": [-4.27, 0.89, 1.31], "O247": [-2.71, 1.19, -3.14], "O189": [-2.23, -3.16, -2.47], "O186": [-3.01, -3.32, 0.7], "O181": [2.59, 1.94, 2.83], "Zn52": [-1.39, 1.84, 4.09], "O103": [-3.18, -1.13, 3.33], "O231": [-0.33, -3.84, 2.69], "Hf152": [1.01, -4.75, -0.43], "Ga7": [3.18, 3.82, 0.31], "O107": [0.84, 4.98, 1.21], "O124": [-1.02, -0.08, 5.28], "Ga1": [-2.3, -1.44, 4.91], "O184": [0.1, 4.95, -2.11], "O67": [-1.05, -4.52, -0.62], "Hf175": [-4.47, -2.98, -3.76], "Hf153": [0.57, -5.37, -5.39], "O242": [2.38, 1.28, -9.9], "Hf178": [0.26, 3.05, -9.75]}, "top, those over 0.1 Å from the start": {"H262": [0.0, 0.0, 0.0], "H261": [0.29, 0.5, -0.49], "O230": [-0.93, -1.43, 1.18], "In39": [1.08, 1.64, 1.74], "O106": [-0.44, -1.3, -2.25], "Hf155": [-1.57, -2.21, -0.62], "Hf162": [-2.04, 1.2, -1.49], "Zn50": [-1.7, -0.09, 2.22], "O204": [-0.93, 2.65, -0.49], "O192": [0.42, -2.82, -0.41], "O70": [0.41, -0.01, 2.86], "O61": [2.74, 0.43, 0.88], "O225": [1.71, 2.54, 0.0], "O100": [2.34, -0.14, -2.31], "O219": [-0.39, 1.83, -2.78], "Hf150": [3.27, 1.1, -0.92], "Hf145": [0.62, 3.32, -1.75], "O96": [-2.68, 1.58, 2.46], "O102": [-0.04, 2.76, 3.03], "Ga27": [3.56, 0.26, 2.58], "Zn46": [-4.17, 0.88, 1.29], "O247": [-2.86, 1.15, -3.25], "O189": [-1.86, -3.45, -2.21], "O186": [-2.71, -3.57, 0.5], "O181": [2.79, 2.1, 2.94], "O103": [-3.1, -1.05, 3.32], "O231": [-0.21, -3.98, 2.71], "Hf152": [1.15, -4.71, -0.26], "Ga7": [3.0, 3.86, 0.43], "O107": [1.17, 4.94, 1.36], "O184": [0.18, 4.64, -3.19], "O67": [-0.49, -5.69, -0.94], "Hf175": [-4.63, -3.01, -3.77], "Hf153": [0.51, -5.56, -5.23], "O242": [2.54, 1.04, -9.86], "Hf178": [0.13, 3.07, -9.85]}, "end, those over 0.1 Å from the start": {"H262": [-0.01, -0.01, 0.04], "H261": [0.27, 0.47, -0.47], "O230": [-1.0, -1.47, 1.23], "In39": [1.04, 1.63, 1.72], "O106": [-0.39, -1.32, -2.22], "Hf155": [-1.54, -2.19, -0.61], "Hf162": [-2.07, 1.24, -1.48], "Zn50": [-1.74, -0.08, 2.22], "O204": [-0.93, 2.65, -0.47], "O192": [0.48, -2.77, -0.31], "O70": [0.39, -0.01, 2.84], "O61": [2.75, 0.42, 0.86], "O256": [-2.71, -0.57, -0.91], "O225": [1.69, 2.52, -0.02], "O100": [2.36, -0.12, -2.31], "O219": [-0.41, 1.84, -2.77], "Hf150": [3.26, 1.14, -0.92], "Hf145": [0.61, 3.32, -1.74], "O96": [-2.7, 1.59, 2.46], "O102": [-0.06, 2.76, 3.02], "Ga27": [3.53, 0.26, 2.57], "O247": [-2.86, 1.15, -3.26], "O189": [-1.82, -3.45, -2.19], "O186": [-2.68, -3.58, 0.49], "O181": [2.74, 2.07, 2.92], "O103": [-3.14, -1.03, 3.34], "O231": [-0.16, -4.02, 2.67], "Hf152": [1.16, -4.71, -0.25], "Ga7": [2.95, 3.87, 0.47], "O107": [1.23, 4.87, 1.35], "O184": [0.17, 4.65, -3.19], "O67": [-0.48, -5.69, -0.92], "Hf175": [-4.62, -3.0, -3.77], "Hf153": [0.51, -5.56, -5.23], "O242": [2.54, 1.04, -9.86], "Hf178": [0.13, 3.07, -9.86]}}, "other_routes_in_r²SCAN": ["Its top lies 0.04 eV over the given one's.", "Its top lies 0.09 eV over the given one's."], "run_times": ["r²SCAN relaxation in our DFT code (260 atoms): 227 s on 16 vCPUs (AMD EPYC).", "r²SCAN single point with a search for lower states in our DFT code, 4 runs (260 to 261 atoms): 191 to 447 s each on 32 vCPUs (AMD EPYC, Intel Xeon).", "sketches of the reaction's routes from a model of springs: 4 s on 2 vCPUs (AMD EPYC).", "searches for saddles and their ends with a learned potential, and not DFT (261 atoms): 49 s on one shared H100.", "r²SCAN single point in our DFT code, 4 runs (261 atoms): 64 to 99 s each on 16 vCPUs (AMD EPYC, Intel Xeon).", "r²SCAN relaxation of a reaction's end in our DFT code, 6 runs (261 atoms): 233 to 314 s each on 16 vCPUs (AMD EPYC, Intel Xeon).", "r²SCAN elastic band in our DFT code, 3 runs (261 atoms): 689 to 939 s each on 32 vCPUs (AMD EPYC, Intel Xeon).", "HSE06 relaxation in our DFT code (260 atoms): 405 s on 32 vCPUs (AMD EPYC).", "HSE06 single point with a search for lower states in our DFT code (260 atoms): 1,134 s on 32 vCPUs (AMD EPYC).", "HSE06 relaxation of a reaction's end in our DFT code, 2 runs (261 atoms): 29 to 31 s each on one H200.", "HSE06 elastic band in our DFT code (261 atoms): 298 s on one H200.", "HSE06 single point with a search for lower states in our DFT code, 3 runs (261 atoms): 62 to 65 s each on one H200.", "HISS single point with a search for lower states in our DFT code, 3 runs (261 atoms): 91 to 97 s each on one H200.", "HISS single point with a search for lower states in our DFT code (260 atoms): 1,857 s on 32 vCPUs (Intel Xeon).", "r²SCAN displacements of hydrogen in our DFT code, 3 runs (261 atoms): 539 to 952 s each on 16 vCPUs (AMD EPYC, Intel Xeon)."]}